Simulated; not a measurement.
{"material": "amorphous Ta₂O₅", "defect": "interstitial Ti", "method": "These results are calculated by density functional theory, in the hybrid HSE06 unless a key names another functional. The film is modelled by 6 periodic cells, with no surface, which were chosen from 8 for a low energy and a wide gap. First the learned potential PET-MAD-S 1.6 quenched them from the melt at about 70 K/ps, with springs to keep hot anions from pairing. r²SCAN then aged each by keeping whichever of over 100 local disturbances lowered it, and r²SCAN+rVV10 relaxed it to zero stress. Plain r²SCAN then relaxed its atoms once more. Each site is a random hollow of a cell. The film only relaxes about the defect, and isn't melted or annealed with it, so an impurity that was there during growth may be bonded otherwise. The search can move the defect by a bond or more, and to another place at each charge. Our plane-wave PAW DFT code relaxed each charge at fixed volume and spin, first in r²SCAN (500 eV) from distorted starts and from the neighbouring charges' structures, and then in HSE06 (450 eV) from the best of those, at Γ. Spin–orbit coupling and zero-point motion are left out. Charged cells have Kumagai and Oba's correction, and vertical levels that of Gake et al., both in our own code, with the film's dielectric constants from perturbation theory in r²SCAN, at Γ in one to three of its cells.", "known_error": "In our tests, mostly on vacancies, H and main-group guests in oxides and nitrides, a site's thermodynamic level in HSE06 moved by 0.05 eV in VASP at the same structures (root mean square), by 0.2 in a cell four times as large, and by 0.2 with 60% more starts, which moved a mean of six sites by 0.1. Most hardly moved, and a few by 1 eV or more. Those starts moved HSE06's vertical levels by 0.4 eV, and formation energies in both HSE06 and r²SCAN by 0.2, apart from two sites in Si₃N₄. Where we compared them, HSE06's gaps of such cells lay from about 1.5 eV under measured ones (SiO₂ and AlN) to about 1 over (Nb₂O₅), so whether a level near an edge is in a real film's gap isn't settled.", "check_against_measurements": "In HSE06, eleven vertical levels in amorphous oxides were 0.9 eV from measured absorption, photoemission and detrapping energies (root mean square), which misses our bar of 0.6, though an absorption also has the attraction that these leave out. The error in a change was 1.2 eV, against 2.1 for predicting none. HSE06's thermodynamic levels in two silicate glasses failed against redox potentials in melts: under 80% of pairs were in order, and changes were worse than predicting none. A melt compensates each charge and these cells don't, and the errors follow the defect's charge, by about 1 eV for each unit.", "definitions": "A level is the Fermi level at which two relaxed charges are equal in energy, whatever barrier lies between them. A vertical level keeps the atoms of its first charge, and has no attraction between electron and hole. Each method's edges are its own highest filled and lowest empty levels of the same cell with nothing added. They can be tail states, and they and the film's own traps can lie on the miscoordinated atoms that a fast quench leaves. U is the level at which a charge gains an electron less that at which it loses one. It is given only at sites where every carrier is on or beside the defect, and the spin on the Ti changes in both steps with no bond between anions made or broken, so its mean needn't be the difference of the mean levels. A carrier counts as spread if under about half of it lies in a sphere of 15 atoms' volume. So small a cell can't hold a shallow, hydrogen-like state. A state with no unpaired electron is spin-restricted. Each method has its own state of each charge, which is the lowest that it found, except that one with a spread carrier has to be 0.7 eV lower to count, and one with a carrier trapped elsewhere 0.5 eV. Charges that weren't tried can be lower, as the film itself can trap further carriers. A bond is any contact within 0.45 Å of the covalent radii's sum that no third atom bridges at over 80°. Formation energies have the Fermi level at the method's own valence edge, and exchange atoms with ω-Ti. They leave out what the glass itself gained, where undoing the defect shows a gain. If the Ti held all the change, its formal valence would be the charge. An atom's spin or share is that in its Voronoi cell.", "charges_tried": ["+4", "+3", "+2", "+1", "0"], "site": "3 of 6", "place_angstrom": [2.6, 5.89, 7.2], "the_host_cells_atoms_by_number_of_bonds_in_r2scan": {"O": {"2": 53, "3": 22}, "Ta": {"5": 11, "6": 16, "7": 3}}, "structure_before_relaxing_made_from_the_r2scan_host": {"lattice_angstrom": [[11.624, -0.407, 0.183], [-0.397, 11.579, -0.076], [0.184, -0.077, 10.814]], "positions_angstrom": {"O1": [2.91, 5.74, 5.23], "O2": [9.47, 3.87, 9.41], "O3": [9.46, 6.57, 5.04], "O4": [4.05, 11.35, 11.11], "O5": [1.87, 8.79, 4.01], "O6": [4.8, 4.68, 3.79], "O7": [8.58, 9.22, 6.25], "O8": [9.9, 10.97, 2.96], "O9": [0.18, 5.49, 5.6], "O10": [2.19, 9.93, 1.69], "O11": [-0.23, 8.32, 6.18], "O12": [9.39, 3.57, 1.46], "O13": [-0.16, 4.14, 3.32], "O14": [2.23, 11.22, 5.72], "O15": [3.24, 1.93, 1.43], "O16": [4.48, 6.99, 6.96], "O17": [4.44, 8.81, 9.88], "O18": [5.48, 8.97, 5.09], "O19": [1.56, 3.87, 1.14], "O20": [4.92, 6.21, 9.63], "O21": [5.24, 0.93, 8.6], "O22": [9.74, 9.31, 0.92], "O23": [8.48, 1.84, 3.33], "O24": [10.16, 2.31, 7.24], "O25": [7.59, 8.34, 3.46], "O26": [4.18, 1.59, 3.75], "O27": [10.09, -0.37, 7.92], "O28": [4.41, 3.44, 9.27], "O29": [1.49, 6.33, 2.96], "O30": [11.2, 1.51, 1.53], "O31": [-0.09, 6.08, 8.19], "O32": [5.13, 4.33, 6.66], "O33": [-0.27, 8.4, 2.58], "O34": [5.94, 2.55, 2.35], "O35": [7.23, 10.84, 2.43], "O36": [6.73, 3.68, 8.77], "O37": [1.76, 13.21, -1.05], "O38": [2.32, 7.27, 9.05], "O39": [6.88, 7.98, 7.79], "O40": [6.9, 8.16, 10.64], "O41": [7.65, 4.67, 3.51], "O42": [7.25, 4.02, 0.59], "O43": [9.58, 0.05, 10.85], "O44": [4.47, 10.83, 3.06], "O45": [11.07, 4.9, 0.4], "O46": [9.02, 6.4, 2.07], "O47": [0.69, 7.58, 11.17], "O48": [9.08, 4.74, 6.98], "O49": [2.39, 8.75, 6.8], "O50": [6.99, 10.84, 4.9], "O51": [8.37, 1.56, 9.04], "O52": [4.29, 4.05, 0.85], "O53": [3.9, 2.04, 6.41], "O54": [9.53, 7.35, 7.84], "O55": [-0.35, 10.74, 5.89], "O56": [5.95, 5.96, 11.87], "O57": [0.88, 0.93, 7.91], "O58": [3.18, -1.08, 8.9], "O59": [7.08, 11.04, 7.51], "O60": [3.07, 7.34, 1.13], "O61": [5.25, 8.53, 2.11], "O62": [0.72, -0.31, 0.19], "O63": [7.61, 5.75, 9.79], "O64": [0.04, 9.92, 8.49], "O65": [0.96, 2.04, 5.49], "O66": [4.92, 9.73, 7.63], "O67": [6.52, 6.42, 5.03], "O68": [2.02, 0.41, 3.39], "O69": [6.92, -0.78, 10.13], "O70": [1.96, 4.55, 9.61], "O71": [7.03, 2.34, 6.74], "O72": [9.84, 0.5, 5.37], "O73": [8.9, 9.35, 9.11], "O74": [9.72, 6.78, 10.38], "O75": [2.49, 3.43, 3.85], "Ta76": [10.29, 7.63, 1.27], "Ta77": [10.3, 11.22, 1.13], "Ta78": [0.98, 6.12, 9.67], "Ta79": [8.75, 0.09, 3.91], "Ta80": [5.81, 4.73, 10.26], "Ta81": [4.82, 5.68, 5.52], "Ta82": [10.14, 9.24, 7.38], "Ta83": [10.43, 6.03, 6.7], "Ta84": [1.26, 9.54, 5.57], "Ta85": [11.37, 3.35, 1.74], "Ta86": [1.44, 5.05, 4.26], "Ta87": [9.15, 4.9, 10.83], "Ta88": [5.32, 2.56, 7.62], "Ta89": [5.12, -0.74, 9.55], "Ta90": [1.64, 8.18, 2.1], "Ta91": [2.95, 3.08, 10.59], "Ta92": [7.98, 7.63, 9.27], "Ta93": [4.91, 7.6, 0.51], "Ta94": [6.03, 9.7, 3.36], "Ta95": [8.53, -0.27, 9.2], "Ta96": [7.65, 3.27, 2.39], "Ta97": [1.54, -0.26, 9.19], "Ta98": [6.67, 9.5, 6.53], "Ta99": [4.18, 3.25, 2.73], "Ta100": [2.67, 1.37, 5.02], "Ta101": [3.47, 0.06, 2.2], "Ta102": [11.16, 0.83, 6.7], "Ta103": [8.04, 6.6, 3.88], "Ta104": [8.47, 3.08, 7.84], "Ta105": [3.69, 8.22, 8.07], "Ti106": [2.6, 5.89, 7.2]}}, "gap_in_hse06_ev": 4.79, "gap_in_r2scan_ev": 3.71, "levels": [{"charges": "+4/+3", "above_valence_edge_in_hse06_ev": 2.7, "below_conduction_edge_in_hse06_ev": 2.09, "above_valence_edge_in_r2scan_ev": 2.33}, {"charges": "+3/+2", "above_valence_edge_in_hse06_ev": 3.84, "below_conduction_edge_in_hse06_ev": 0.95, "above_valence_edge_in_r2scan_ev": 2.93}, {"charges": "+2/+1", "above_valence_edge_in_hse06_ev": 4.36, "below_conduction_edge_in_hse06_ev": 0.43, "above_valence_edge_in_r2scan_ev": 3.48, "notes_on_hse06": ["Here the spin changes on the atoms beside the Ti, and hardly on the Ti itself."]}, {"charges": "+1/0", "above_valence_edge_in_hse06_ev": 4.88, "below_conduction_edge_in_hse06_ev": -0.09, "above_valence_edge_in_r2scan_ev": 3.79, "notes_on_hse06": ["Here it lies above the conduction edge, so charge 0 is at best metastable."]}], "vertical_levels": [{"from_charge": "+4", "to_charge": "+3", "above_valence_edge_in_hse06_ev": 3.7, "below_conduction_edge_in_hse06_ev": 1.09}, {"from_charge": "+3", "to_charge": "+4", "above_valence_edge_in_hse06_ev": 1.49, "below_conduction_edge_in_hse06_ev": 3.3}, {"from_charge": "+2", "to_charge": "+3", "above_valence_edge_in_hse06_ev": 2.86, "below_conduction_edge_in_hse06_ev": 1.93}, {"from_charge": "0", "to_charge": "+1", "above_valence_edge_in_hse06_ev": 4.29, "below_conduction_edge_in_hse06_ev": 0.5}], "u_by_charge_in_hse06_ev": {"+3": 1.15}, "states_in_hse06": [{"charge": "+4", "unpaired_electrons": 0, "lowest_of_the_charges_tried_at_fermi_levels": "below 2.70 eV", "formation_energy_in_r2scan_ev": -12.18, "correction_included_in_hse06_ev": 1.73, "bonds_of_the_added_Ti": "O at 1.91, O at 1.96, O at 1.96, O at 2.07, O at 2.08, O at 2.21, O at 2.24 Å", "unpaired_electrons_tried_in_either_method": [0], "starts": {"HSE06": 1, "r²SCAN": 8}, "largest_force_ev_per_angstrom": 0.029, "relaxed_positions_of_atoms_that_moved_over_0.15_angstrom": {"O1": [2.83, 5.09, 6.17], "O5": [1.73, 8.99, 4.14], "O6": [4.63, 4.73, 3.88], "O10": [2.29, 9.81, 1.78], "O13": [0.25, 4.45, 3.2], "O14": [2.15, 11.31, 5.89], "O19": [1.5, 3.91, 0.76], "O20": [4.85, 5.97, 9.33], "O22": [10.2, 9.28, 1.13], "O25": [7.45, 8.24, 3.33], "O28": [4.32, 3.56, 8.99], "O29": [2.35, 6.44, 3.69], "O30": [11.23, 1.61, 1.65], "O32": [5.22, 4.5, 6.85], "O33": [0.27, 7.62, 2.18], "O34": [5.96, 2.68, 2.45], "O36": [6.75, 3.51, 8.83], "O37": [2.01, 13.12, -1.17], "O38": [2.54, 6.83, 8.7], "O46": [9.2, 6.45, 2.03], "O47": [0.56, 7.74, 10.36], "O49": [2.24, 8.76, 6.88], "O52": [4.42, 3.82, 0.67], "O53": [4.04, 2.07, 6.3], "O56": [5.8, 5.93, 11.69], "O60": [2.97, 7.18, 1.03], "O61": [5.02, 8.48, 2.15], "O62": [0.79, -0.15, 0.15], "O70": [2.16, 4.51, 9.23], "O74": [9.56, 6.83, 10.38], "Ta76": [10.55, 7.54, 1.01], "Ta78": [0.9, 6.09, 9.51], "Ta80": [5.88, 4.6, 10.2], "Ta81": [4.96, 5.7, 5.47], "Ta84": [1.13, 9.67, 5.7], "Ta86": [1.67, 5.0, 4.61], "Ta88": [5.42, 2.49, 7.5], "Ta90": [2.03, 8.03, 2.44], "Ta103": [8.15, 6.6, 3.72], "Ta105": [3.66, 8.41, 8.0], "Ti106": [3.56, 5.26, 8.1]}}, {"charge": "+3", "unpaired_electrons": 1, "carriers": "on or beside the defect", "lowest_of_the_charges_tried_at_fermi_levels": "above 2.70 eV and below 3.84 eV", "formation_energy_in_r2scan_ev": -9.85, "correction_included_in_hse06_ev": 1.23, "bonds_of_the_added_Ti": "O at 1.92, O at 2.01, O at 2.05, O at 2.12, O at 2.15, O at 2.15 Å", "atoms_with_most_spin": [{"atom": "Ti106", "spin": 0.88}], "other_minima": [{"uncorrected_energy_over_this_in_hse06_ev": 0.06, "unpaired_electrons": 1}], "unpaired_electrons_tried_in_either_method": [1], "starts": {"HSE06": 2, "r²SCAN": 13}, "largest_force_ev_per_angstrom": 0.044, "relaxed_positions_of_atoms_that_moved_over_0.15_angstrom": {"O1": [3.02, 6.01, 4.94], "O6": [4.96, 4.41, 4.13], "O14": [2.3, 11.1, 5.9], "O16": [4.27, 6.94, 7.14], "O19": [1.48, 3.8, 0.95], "O29": [1.3, 6.42, 2.81], "O32": [4.73, 4.49, 6.96], "O33": [-0.28, 8.58, 2.46], "O38": [2.44, 7.09, 9.02], "O49": [2.23, 8.68, 6.77], "O52": [4.37, 3.93, 0.91], "O68": [2.08, 0.27, 3.54], "O70": [2.11, 4.63, 9.5], "O71": [6.98, 2.5, 6.71], "O75": [2.53, 3.74, 3.6], "Ta80": [5.9, 4.63, 10.41], "Ta86": [1.43, 5.21, 4.14], "Ta91": [3.0, 2.95, 10.7], "Ta100": [2.71, 1.18, 5.18], "Ta105": [3.57, 8.45, 8.05], "Ti106": [3.63, 5.39, 8.44]}}, {"charge": "+2", "unpaired_electrons": 2, "carriers": "on or beside the defect", "lowest_of_the_charges_tried_at_fermi_levels": "above 3.84 eV and below 4.36 eV", "formation_energy_in_r2scan_ev": -6.91, "correction_included_in_hse06_ev": 0.63, "bonds_of_the_added_Ti": "O at 2.15, O at 2.15, O at 2.16, O at 2.20, O at 2.23, O at 2.27, O at 2.29 Å", "atoms_with_most_spin": [{"atom": "Ti106", "spin": 1.44}], "other_minima": [{"uncorrected_energy_over_this_in_hse06_ev": 0.08, "unpaired_electrons": 2}, {"uncorrected_energy_over_this_in_hse06_ev": 0.28, "unpaired_electrons": 0}], "unpaired_electrons_tried_in_either_method": [0, 2], "starts": {"HSE06": 3, "r²SCAN": 17}, "largest_force_ev_per_angstrom": 0.024, "relaxed_positions_of_atoms_that_moved_over_0.15_angstrom": {"O1": [2.85, 5.15, 5.93], "O5": [1.82, 8.97, 4.16], "O6": [4.62, 4.72, 3.81], "O13": [0.09, 4.4, 3.23], "O14": [2.15, 11.32, 5.89], "O19": [1.56, 3.91, 0.96], "O22": [10.13, 9.28, 1.11], "O25": [7.49, 8.28, 3.34], "O28": [4.37, 3.57, 9.11], "O29": [2.26, 6.42, 3.53], "O32": [5.28, 4.42, 6.75], "O33": [0.2, 7.72, 2.26], "O37": [1.95, 13.17, -1.14], "O38": [2.48, 6.98, 8.82], "O47": [0.52, 7.71, 10.46], "O52": [4.36, 3.89, 0.75], "O60": [2.98, 7.24, 1.04], "O61": [5.06, 8.5, 2.12], "O70": [2.03, 4.46, 9.39], "O74": [9.56, 6.82, 10.38], "Ta76": [10.5, 7.53, 1.04], "Ta78": [0.94, 6.09, 9.5], "Ta84": [1.16, 9.67, 5.7], "Ta86": [1.62, 5.01, 4.5], "Ta90": [1.99, 8.09, 2.4], "Ta105": [3.67, 8.37, 8.03], "Ti106": [3.64, 5.34, 8.01]}}, {"charge": "+1", "unpaired_electrons": 1, "carriers": "on or beside the defect", "lowest_of_the_charges_tried_at_fermi_levels": "above 4.36 eV", "formation_energy_in_r2scan_ev": -3.43, "correction_included_in_hse06_ev": 0.28, "bonds_of_the_added_Ti": "O at 2.12, O at 2.14, O at 2.17, O at 2.21, O at 2.26, O at 2.32, O at 2.40 Å", "atoms_with_most_spin": [{"atom": "Ti106", "spin": 1.35}, {"atom": "Ta105", "spin": -0.33, "from_the_added_atom_angstrom": 2.9, "bonds": "O at 1.87, O at 1.95, O at 2.01, O at 2.01, O at 2.02, O at 2.49 Å"}], "other_minima": [{"uncorrected_energy_over_this_in_hse06_ev": 0.15, "unpaired_electrons": 3, "carriers": "some trapped elsewhere in the film"}], "unpaired_electrons_tried_in_either_method": [1, 3], "starts": {"HSE06": 3, "r²SCAN": 17}, "largest_force_ev_per_angstrom": 0.041, "relaxed_positions_of_atoms_that_moved_over_0.15_angstrom": {"O1": [2.82, 5.12, 5.93], "O5": [1.83, 8.96, 4.18], "O6": [4.57, 4.74, 3.75], "O13": [0.06, 4.38, 3.23], "O14": [2.15, 11.32, 5.87], "O16": [4.4, 7.0, 6.78], "O19": [1.56, 3.92, 0.98], "O22": [10.11, 9.27, 1.11], "O25": [7.49, 8.27, 3.33], "O28": [4.36, 3.6, 9.1], "O29": [2.22, 6.41, 3.52], "O31": [-0.17, 6.05, 8.06], "O32": [5.29, 4.38, 6.71], "O33": [0.17, 7.75, 2.29], "O37": [1.93, 13.17, -1.13], "O38": [2.43, 6.97, 8.81], "O47": [0.52, 7.69, 10.48], "O52": [4.35, 3.9, 0.74], "O61": [5.07, 8.5, 2.13], "O70": [1.98, 4.42, 9.39], "O74": [9.56, 6.82, 10.37], "Ta76": [10.5, 7.52, 1.05], "Ta78": [0.93, 6.07, 9.49], "Ta84": [1.18, 9.65, 5.74], "Ta86": [1.6, 4.99, 4.49], "Ta90": [1.97, 8.1, 2.42], "Ti106": [3.63, 5.41, 7.96]}}, {"charge": "0", "unpaired_electrons": 0, "carriers": "on or beside the defect", "formation_energy_in_r2scan_ev": 0.36, "bonds_of_the_added_Ti": "O at 1.95, O at 1.99, O at 2.03, O at 2.19, O at 2.30 Å", "other_minima": [{"uncorrected_energy_over_this_in_hse06_ev": -0.26, "unpaired_electrons": 4, "carriers": "some trapped elsewhere in the film"}, {"uncorrected_energy_over_this_in_hse06_ev": -0.24, "unpaired_electrons": 2, "carriers": "some trapped elsewhere in the film"}], "unpaired_electrons_tried_in_either_method": [0, 2, 4], "starts": {"HSE06": 4, "r²SCAN": 22}, "largest_force_ev_per_angstrom": 0.035, "relaxed_positions_of_atoms_that_moved_over_0.15_angstrom": {"O6": [4.86, 4.56, 3.95], "O16": [4.41, 7.1, 6.87], "O19": [1.46, 3.86, 0.96], "O28": [4.48, 3.36, 9.41], "O32": [4.75, 4.5, 7.03], "O38": [2.18, 7.31, 8.92], "O49": [2.26, 8.76, 6.68], "O70": [2.24, 4.7, 9.52], "O71": [6.95, 2.47, 6.71], "Ta105": [3.58, 8.47, 8.05], "Ti106": [3.51, 5.98, 8.29]}}]}